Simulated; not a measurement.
{"formula": "Ba3Au4Sb4", "space_group": "Immm", "property": "electric field gradients and quadrupole couplings", "method": {"name": "r²SCAN+rVV10", "program": "dft", "known_error": "These runs use's own PAW data, which differ from the ground state's."}, "notes": ["The gradients are for atoms at rest. Vzz is the tensor's principal value of largest size. A coupling is the size of eQVzz/h, for the isotope's tabulated quadrupole moment Q (Stone, IAEA, INDC(NDS)-0833, 2021). A site's number counts its element's sites in the structure's order.", "Spin–orbit coupling is left out, which can move the gradients at and beside Au and Sb. In our tests it moved some heavy elements' by next to nothing, and Bi's in Bi₂Se₃ by over half."], "values": {"sites": {"Ba1": {"Vzz_1e21_V_per_m2": 8.14, "asymmetry": 0.56, "isotope": "137Ba", "quadrupole_coupling_size_MHz": 46.5, "highest_NQR_line_MHz": 24.4}, "Ba2": {"Vzz_1e21_V_per_m2": 4.27, "asymmetry": 0.26, "isotope": "137Ba", "quadrupole_coupling_size_MHz": 24.4, "highest_NQR_line_MHz": 12.3}, "Au1": {"Vzz_1e21_V_per_m2": 47.2, "asymmetry": 0.28, "Vzz_axis": "along b", "isotope": "197Au", "quadrupole_coupling_size_MHz": 624, "highest_NQR_line_MHz": 316}, "Au2": {"Vzz_1e21_V_per_m2": -11.2, "asymmetry": 0.06, "Vzz_axis": "along c (towards a neighbouring Sb)", "isotope": "197Au", "quadrupole_coupling_size_MHz": 148, "highest_NQR_line_MHz": 74.1}, "Sb1": {"Vzz_1e21_V_per_m2": -24.8, "asymmetry": 0.08, "isotope": "121Sb", "quadrupole_coupling_size_MHz": 326, "highest_NQR_line_MHz": 97.7}, "Sb2": {"Vzz_1e21_V_per_m2": -23.6, "asymmetry": 0.47, "isotope": "121Sb", "quadrupole_coupling_size_MHz": 309, "highest_NQR_line_MHz": 89.3}}}, "structure": {"cell": {"a": 4.758, "b": 4.777, "c": 28.05}, "sites": [["Ba", "2a", 0, 0, 0], ["Ba", "4j", 0.5, 0, 0.146], ["Au", "4i", 0, 0, 0.4515], ["Au", "4j", 0.5, 0, 0.3055], ["Sb", "4i", 0, 0, 0.2498], ["Sb", "4j", 0.5, 0, 0.4024]], "relaxed_in": "r²SCAN+rVV10", "starting_structure": "a calculated one from the Alexandria database"}, "ground_state": {"method": "r²SCAN+rVV10", "program": "dft", "energy_above_hull_meV_per_atom": 70, "magnetic_order": "none"}, "notes_on_the_results": {"notes": ["By Löwdin's projections in the DFT code, Au1's d orbitals hold 9.70 electrons, and dxy + dx²−y² − (dxz + dyz)/2 − dz² is −0.03, with z along the axis of Vzz; Au2's d orbitals hold 9.65 electrons, and dxy + dx²−y² − (dxz + dyz)/2 − dz² is 0.00, with z along the axis of Vzz. These counts move charge from anions to cations, so they compare only between sites with like neighbours, and to about 0.03 electron. A positive imbalance makes Vzz more positive, but uneven p orbitals, which aren't counted, often outweigh it.", "The gradient at Au1 and Au2 is less sure than the known error says. Those of linear gold(I) were 11 to 38% too small, and those of square-planar gold(III) up to 1.9 mm/s off, most of all where the measured one is near zero.", "At Ba1, Ba2, Sb1 and Sb2, a coarser mesh of k-points may change the gradient by up to a quarter, or by 0.04 × 10²¹ V/m² where it is small.", "The remaining notes are on the crystal's structure and ground state.", "Another structure of this formula, one from Alexandria in space group C2/m, lies 27 meV per atom below the crystal."]}, "run_times": {"this_property": ["r²SCAN+rVV10 single point with electric field gradients (11 atoms, 675 k-points): 2.1 min on 4 vCPUs (Intel Xeon).", "r²SCAN+rVV10 single point with electric field gradients on a coarser k-mesh as a check (11 atoms, 288 k-points): 80 s on 4 vCPUs (Intel Xeon).", "r²SCAN+rVV10 single point (11 atoms, 288 k-points): 18 s on 16 vCPUs (Intel Xeon).", "Together these used 19 vCPU-minutes."]}}